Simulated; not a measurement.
{"formula": "Ba2Pd5Pt5", "space_group": "Pmmm", "property": "optical response and colour of a metal", "method": {"name": "r²SCAN", "program": "dft", "known_error": "In our tests on 21 metals, its reflectance near 633 nm missed the measured one by 4 percentage points in the median, but by 19 to 28 in copper, TiN and AuAl₂, and in an earlier test by 38 in VN."}, "notes": ["The spectrum is that of independent particles, without local fields or spin–orbit coupling. The free electrons' damping isn't calculated, but taken as 0.1 eV. The transitions between bands are smeared by 0.1 eV, and their lifetimes, which would smooth peaks and dips, are left out.", "A reflectance is a flat surface's at normal incidence, and the colour is that of its mirror reflection in daylight. They and ε are means over polarisations. The film is free-standing and has that mean ε, and the sunlight is AM1.5G. The sphere is far smaller than the wavelength, and a value for a range is a mean over photon energy.", "The lowest plasmon is taken as the first energy at which ε₁ rises through zero with an ε₂ under 2, or under 5 if that zero is sharp."], "values": {"unscreened_plasma_energy_of_free_electrons_eV": 4.25, "least_unscreened_plasma_energy_over_polarisations_eV": 3.56, "polarisation_of_plasmon_and_onset": "along a", "lowest_plasmon_eV": null, "interband_onset_eV": null, "reflectance_percent": {"450 nm": 60, "550 nm": 59, "633 nm": 60, "650 nm": 61}, "permittivity_at_633_nm": {"ε1": -5.3, "ε2": 22}, "interband_ε2": {"0.5 eV": 67, "0.75 eV": 31, "1 eV": 28, "1.25 eV": 30, "1.5 eV": 29, "2 eV": 21, "3 eV": 10, "5 eV": 5.2}, "plasmonic_quality_−ε1/ε2_at_633_nm": 0.24, "colour_CIELAB": {"L*": 82, "a*": 0, "b*": 0, "C*": 0}, "sunlight_absorbed_by_an_opaque_piece_percent": 37, "daylight_through_a_10_nm_film_percent": 21, "width_of_hyperbolic_range_eV": 0.0, "absorption_of_a_small_sphere_in_water_um2_per_um3": {"400 to 700 nm": 16, "700 to 1350 nm": 4.9}, "mean_interband_ε2_from_800_to_2500_nm": 33}, "structure": {"cell": {"a": 4.392, "b": 5.488, "c": 9.557}, "sites": [["Ba", "1a", 0, 0, 0], ["Ba", "1g", 0, 0.5, 0.5], ["Pd", "1d", 0.5, 0, 0.5], ["Pd", "2q", 0, 0, 0.3312], ["Pd", "2r", 0, 0.5, 0.1671], ["Pt", "1f", 0.5, 0.5, 0], ["Pt", "4v", 0.5, 0.2487, 0.2474]], "relaxed_in": "r²SCAN", "starting_structure": "a calculated one from the Alexandria database"}, "ground_state": {"method": "r²SCAN", "program": "dft", "energy_above_hull_meV_per_atom": 1, "magnetic_order": "none"}, "notes_on_the_results": {"notes": ["The free electrons' plasma energy is 4.25 eV (4.8 along a, 4.3 along b and 3.6 along c). The plasmon is given for light polarised along a, where the crystal conducts best. That polarisation's ε₁ first rises through zero at 1.12 eV, but with an ε₂ of 25 that is too damped to count as a plasmon. That polarisation has no plasmon up to 24 eV.", "For light polarised along a, the ε₂ of the transitions between bands is already over 1 at 0.3 eV, the lowest energy that is looked at, so no onset is given.", "At 633 nm, depending on the polarisation, it reflects 64% along a, 59% along b and 57% along c, a contrast of 7 points.", "The absorption of a small sphere of it in water has no strong, clear peak between 0.5 and 5 eV, but rises to 84 μm² per μm³ by 5 eV. The sphere's plasmon needs ε₁ near −3.5 and a small ε₂.", "From 1.13 eV to 1.73 eV, ε₁ is negative for one polarisation and positive for another, and that is the widest of several such stretches. But to count as hyperbolic it has to be larger in size than ε₂ in both, and no such range is 0.05 eV wide. Within that stretch it comes nearest at 1.32 eV, where ε is 5.1 + 29i along a, −8.9 + 38i along b and −0.82 + 28i along c."]}, "run_times": {"this_property": ["r²SCAN single point with independent-particle optics (12 atoms, 252 k-points, 126-point k-mesh for the optics, 229 bands, k·p interpolation between the k-points): 3.4 min on 4 vCPUs (AMD EPYC)."]}}